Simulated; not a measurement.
{"formula": "Al2AmCl8", "space_group": "P2/c", "property": "magnetic ordering temperature, exchange couplings and magnons", "method": {"name": "r²SCAN+rVV10 fit to collinear orders' energies, with a classical Monte Carlo", "program": "The DFT code and UppASD 6.0.2", "known_error": "Our tests had too few crystals with such spins to give its error."}, "notes": ["These values belong to the calculated collinear order, which may well not be the real one, and another order would have others.", "The couplings are from the energies of collinear orders, with the relaxed crystal held. 13 runs were made, in cells of up to 44 atoms. The k-meshes have 8 to 18 points.", "The Curie–Weiss temperature is much rougher than an ordering temperature, and can have the wrong sign where couplings compete.", "With the same couplings, quantum spins S would have mean-field and Curie–Weiss temperatures (S + 1)/S times as large as these classical ones.", "The remaining notes are on the crystal's structure and ground state.", "Nearly all the compounds of Am from which the hull is built are copies of like elements' compounds, so a missing competing phase is likelier than usual.", "In our tests against measurement, r²SCAN bound trivalent americium too weakly, by about 0.8 eV for each Am atom, and tetravalent by 0.4. So it can make americium divalent where it really isn't.", "r²SCAN puts the filled 5f levels of americium too high and the empty ones too low, so the real gap may be much wider than r²SCAN's, as it was by 1.5 to 2 eV in our tests of three dioxides.", "With spin–orbit coupling a gap in r²SCAN+rVV10 is usually too narrow, so it needn't be nearer the real one than the gap without.", "r²SCAN+rVV10 can choose the wrong magnetic order, or give one to a crystal that really has none."], "caution": "Some of these results are doubtful; see the notes after them.", "values": {"curie_temperature_K": null}, "structure": {"cell": {"a": 6.673, "b": 6.924, "c": 12.782, "beta": 92.19}, "sites": [["Al", "4g", 0.1809, 0.2448, 0.4135], ["Am", "2e", 0, 0.6695, 0.25], ["Cl", "4g", 0.1248, 0.3306, 0.1184], ["Cl", "4g", 0.2648, 0.0065, 0.8271], ["Cl", "4g", 0.233, 0.1727, 0.5757], ["Cl", "4g", 0.3515, 0.4928, 0.3678]], "relaxed_in": "r²SCAN+rVV10", "starting_structure": "a guess, made by putting other elements into another crystal's structure, with its cell estimated from like compounds, by learned potentials and a fit to DFT's volumes"}, "ground_state": {"method": "r²SCAN+rVV10", "program": "dft", "energy_above_hull_meV_per_atom": 1, "magnetic_order": "ferromagnetic", "kind_of_order_is_decided_in_this_method": false}, "notes_on_the_results": {"notes": ["Because of the f moments of Am, none of the figures below is given as a value.", "They are fitted to E = −Σ J e·e over pairs of unit vectors, so a positive J favours parallel spins. There are 5 couplings, out to 9.4 Å, which take in those of longer bonds. The fit misses the energies by 0.00 meV per spin, where those energies span 0.32 meV per spin. The spins are Am 7.0 μB, by the orders' net moments. Spin–orbit coupling is left out, and the functional describes the f moments of Am badly, so what follows may be far from the truth.", "The chief couplings in meV, each with the first atom's number of such neighbours: Am–Am +0.01 (2 at 6.67 Å), +0.06 (2 at 6.81 Å), +0.05 (2 at 6.92 Å), +0.09 (2 at 7.86 Å), +0.01 (2 at 9.36 Å).", "All of one atom's couplings add up to: Am +0.43 meV.", "In the model this order is stable against every small turn, so no spiral, canting or other order lies lower.", "In a classical Monte Carlo (UppASD) it orders at 1.1 K, against 1.7 K in mean field. The Curie–Weiss temperature is +1.7 K for these classical spins.", "Magnons, by UppASD's linear spin-wave theory without anisotropy: their band is 0.19 meV wide, and the stiffness D of ħω = Dq² is 0.79 meV Å², the geometric mean of three principal values that run from 0.22 to 1.8. That is an exchange stiffness A of 0.01 pJ/m.", "The remaining notes are on the crystal's structure and ground state.", "The magnetic order is undecided, since the lowest states are too close to rank with confidence.", "The gap depends on the order: in r²SCAN+rVV10 and on the same k-points, another state, with opposed spins and no net moment, has a gap that is 0.09 eV wider."]}, "run_times": {"this_property": ["r²SCAN+rVV10 single point, 13 runs (spin-polarised): from 49 s (22 atoms, 18 k-points) to 2.8 min (44 atoms, 8 k-points) on 16 vCPUs (Intel Xeon), summing to 19 min.", "UppASD, classical Heisenberg Monte Carlo temperature scan with the model's ground state and spin waves (2 spins and 10 couplings per cell, supercells of some thousands of spins): 18 s on 16 vCPUs (Intel Xeon).", "Together these used 5.3 vCPU-hours."]}}